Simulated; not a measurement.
{"series": "added Br (1/3 for each (1×1) cell), on bare (110) faces of the class: compound semiconductor", "what_changes": "the material, and with it the slab's cell and thickness", "about": "These values are gathered from the members' own records, and the series may have further members that aren't given here. A pair of members is compared in the methods that have both. The methods disagree on it if two put it in opposite orders, each by more than any stated margin, and it's otherwise too close to tell if one is within that margin. Signs are counted likewise. A percentage is null where the mean size is within the margin. Agreement between methods doesn't show that they're right.", "quantities": [{"quantity": "the mean energy of 1/2 Br₂(g) → Br(surface), in eV", "methods_and_checks": ["r²SCAN+rVV10, on the lowest structures that a search on learned potentials and DFT's relaxations found. A mean or a change counts from the starting surface. RPBE, rev-vdW-DF2 and HSE06 are single points on the r²SCAN+rVV10 structures and lattice, and of those only rev-vdW-DF2 has dispersion. The cell keeps the untreated lattice, so a modified layer can be strained. Energies have no zero-point, thermal or spin–orbit terms, and none is a barrier. Against measurements, r²SCAN+rVV10 overbound atoms on metals by a mean 12% of their bonds (28% for halogens), where RPBE erred by 5%, and its shifts of levels were off by 38%. Both missed our marks. No binding energy was checked on a semiconductor."], "members": [{"member": "bare GaAs(110), at 1.5 per nm²", "note": "The added atoms lie on the surface, and break none of its back bonds.", "r²SCAN+rVV10": -1.47, "RPBE": -1.0, "rev-vdW-DF2": -1.33, "HSE06": -1.23}, {"member": "bare InP(110), at 1.4 per nm²", "note": "Back bonds broken in the cell: 4. Added atoms that lie beneath a neighbour: 0. Atoms other than H, N, O, S and halogens that lie over 1.2 Å from the starting places that they best match: 1 In (up to 3.4 Å; 1 lifted by over 1.5 Å, and at most 1.7) and 1 P (up to 3.1 Å). New bonds among the surface's own atoms: 1 In–In, 2 P–P and 1 In–P.", "r²SCAN+rVV10": -1.55, "RPBE": -1.19, "rev-vdW-DF2": -1.46, "HSE06": -1.32}], "agreement": {"margin": 0.03, "all methods": {"on_each_member's_sign": {"agree": 2, "disagree": 0}, "on_each_pair's_order": {"agree": 1, "disagree": 0}}, "RPBE against r²SCAN+rVV10": {"on_each_member's_sign": {"agree": 2, "disagree": 0}, "on_each_pair's_order": {"agree": 1, "disagree": 0}, "mean_difference": 0.415, "mean_absolute_difference_as_percent_of_the_mean_size": 27.5, "mean_absolute_difference_in_changes_between_members_as_percent_of_their_mean_size": 137.5}, "rev-vdW-DF2 against r²SCAN+rVV10": {"on_each_member's_sign": {"agree": 2, "disagree": 0}, "on_each_pair's_order": {"agree": 1, "disagree": 0}, "mean_difference": 0.115, "mean_absolute_difference_as_percent_of_the_mean_size": 7.6, "mean_absolute_difference_in_changes_between_members_as_percent_of_their_mean_size": 62.5}, "HSE06 against r²SCAN+rVV10": {"on_each_member's_sign": {"agree": 2, "disagree": 0}, "on_each_pair's_order": {"agree": 1, "disagree": 0}, "mean_difference": 0.235, "mean_absolute_difference_as_percent_of_the_mean_size": 15.6, "mean_absolute_difference_in_changes_between_members_as_percent_of_their_mean_size": 12.5}}}, {"quantity": "the rise of the vacuum level over the slab's inside, in eV", "methods_and_checks": [{"for": ["bare GaAs(110), at 1.5 per nm²"], "about": "r²SCAN+rVV10, on the lowest structures that a search on learned potentials and DFT's relaxations found. A mean or a change counts from the starting surface. RPBE, rev-vdW-DF2 and HSE06 are single points on the r²SCAN+rVV10 structures and lattice, and of those only rev-vdW-DF2 has dispersion. The cell keeps the untreated lattice, so a modified layer can be strained. Energies have no zero-point, thermal or spin–orbit terms, and none is a barrier. Against measurements, r²SCAN+rVV10 overbound atoms on metals by a mean 12% of their bonds (28% for halogens), where RPBE erred by 5%, and its shifts of levels were off by 38%. Both missed our marks. No binding energy was checked on a semiconductor."}, {"for": ["bare InP(110), at 1.4 per nm²"], "about": "r²SCAN+rVV10, on the lowest structures that a search on learned potentials and DFT's relaxations found. A mean or a change counts from the starting surface. RPBE, rev-vdW-DF2 and HSE06 are single points on the r²SCAN+rVV10 structures and lattice, and of those only rev-vdW-DF2 has dispersion. The cell keeps the untreated lattice, so a modified layer can be strained. Energies have no zero-point, thermal or spin–orbit terms, and none is a barrier. Against measurements, r²SCAN+rVV10 overbound atoms on metals by a mean 12% of their bonds (28% for halogens), where RPBE erred by 5%, and its shifts of levels were off by 38%. Both missed our marks. No binding energy was checked on a semiconductor. A rebuilt layer's shift of levels depends on the structure that its search ended in, which all the methods share. In 76 such layers a second search moved it by a mean 22% (0.24 eV) in r²SCAN+rVV10, and by up to 2 eV, with a change of sign. It moved 78 plain overlayers' shifts by a mean 4%, and seven of those by 0.05 to 0.5 eV."}], "members": [{"member": "bare GaAs(110), at 1.5 per nm²", "r²SCAN+rVV10": 0.38, "RPBE": 0.39, "rev-vdW-DF2": 0.38, "HSE06": 0.4}, {"member": "bare InP(110), at 1.4 per nm²", "r²SCAN+rVV10": 0.5, "RPBE": 0.5, "rev-vdW-DF2": 0.49, "HSE06": 0.53}], "agreement": {"margin": 0.03, "all methods": {"on_each_member's_sign": {"agree": 2, "disagree": 0}, "on_each_pair's_order": {"agree": 1, "disagree": 0}}, "RPBE against r²SCAN+rVV10": {"on_each_member's_sign": {"agree": 2, "disagree": 0}, "on_each_pair's_order": {"agree": 1, "disagree": 0}, "mean_difference": 0.005, "mean_absolute_difference_as_percent_of_the_mean_size": 1.1, "mean_absolute_difference_in_changes_between_members_as_percent_of_their_mean_size": 8.3}, "rev-vdW-DF2 against r²SCAN+rVV10": {"on_each_member's_sign": {"agree": 2, "disagree": 0}, "on_each_pair's_order": {"agree": 1, "disagree": 0}, "mean_difference": -0.005, "mean_absolute_difference_as_percent_of_the_mean_size": 1.1, "mean_absolute_difference_in_changes_between_members_as_percent_of_their_mean_size": 8.3}, "HSE06 against r²SCAN+rVV10": {"on_each_member's_sign": {"agree": 2, "disagree": 0}, "on_each_pair's_order": {"agree": 1, "disagree": 0}, "mean_difference": 0.025, "mean_absolute_difference_as_percent_of_the_mean_size": 5.7, "mean_absolute_difference_in_changes_between_members_as_percent_of_their_mean_size": 8.3}}}]}